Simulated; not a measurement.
{"formula": "Ba2CuTeO6", "space_group": "P-1", "property": "the optical frequencies, with the atoms that move in each", "method": {"name": "lattice dynamics at Γ, starting from the crystal as relaxed in PBE0", "program": "our DFT code", "as_run": ["Our DFT code calculated the vibrations at Γ by perturbation theory in PBE0, for the relaxed crystal, in its magnetic order. The force constants come from a coarser k-mesh than usual, on which soft polar vibrations come out too soft."], "in_general": "The harmonic frequencies at the zone centre of the primitive cell are calculated in the ground state's own method and magnetic order, for a metal or an insulator. They leave out the longitudinal shift, anharmonicity and the rest of the zone, so they can't show that a crystal is stable. Against 15 or more crystals' measurements, r²SCAN's and HSE06's highest frequency was typically 2 or 3% off, more if soft. Our DFT code gives the force constants, or VASP the forces on displaced atoms, from which our own scripts take them. The scripts impose the crystal's symmetry and the acoustic sum rule, and find the modes."}, "notes": ["Our DFT code calculated the vibrations at Γ by perturbation theory in PBE0, for the relaxed crystal, in its magnetic order. The force constants come from a coarser k-mesh than usual, on which soft polar vibrations come out too soft."], "caution": "Some of these results are doubtful; see the notes after them.", "values": {"lowest_optical_vibration_at_Γ_in_cm⁻¹": null, "highest_vibration_at_Γ_without_the_longitudinal_shift_in_cm⁻¹": null}, "structure": {"cell": {"a": 5.711, "b": 5.896, "c": 10.112, "alpha": 73.99, "beta": 88.27, "gamma": 61.14}, "sites": [["Ba", "2i", 0.1292, 0.7387, 0.3803], ["Ba", "2i", 0.2918, 0.438, 0.8498], ["Cu", "2i", 0.3967, 0.1822, 0.2144], ["Te", "1a", 0, 0, 0], ["Te", "1f", 0.5, 0, 0.5], ["O", "2i", 0.1424, 0.6498, 0.1308], ["O", "2i", 0.1563, 0.1042, 0.123], ["O", "2i", 0.1696, 0.1942, 0.3771], ["O", "2i", 0.3339, 0.8672, 0.9166], ["O", "2i", 0.3709, 0.2738, 0.5929], ["O", "2i", 0.3799, 0.799, 0.6427]], "relaxed_in": "PBE0", "starting_structure": "a calculated one from the Open Quantum Materials Database"}, "notes_on_the_results": {"notes": ["This tool's values are printed only as calculated, and are too unsure to count as results. It has a soft vibration that may be polar, which may need a finer k-mesh than is used for a cell of this size.", "Optical vibrations at Γ in cm⁻¹, each with the element that has the largest share of its kinetic energy: 49 (45% Ba), 61 (57% Ba), 73 (67% Ba), 76 (60% Ba), 78 (60% Ba), 90 (77% Ba), 94 (81% Ba), 104 (69% Ba), 106 (62% Ba), 108 (42% Ba), 110 (75% Ba), 115 (92% Ba), 125 (67% Ba), 127 (54% Ba), 134 (35% Ba), 140 (39% Ba), 144 (45% Cu), 145 (49% Cu), 149 (52% O), 154 (65% O), 182 (83% O), 192 (59% Te), 200 (85% O), 213 (46% Cu), 232 (88% O), 247 (67% Cu), 248 (84% O), 266 (61% O), 267 (65% Cu), 281 (70% O), 288 (90% O), 323 (93% O), 350 (78% O), 358 (69% O), 364 (62% O), 374 (60% O), 376 (99% O), 389 (100% O), 396 (69% O), 400 (100% O), 405 (76% O), 408 (99% O), 415 (99% O), 471 (87% O), 498 (95% O), 568 (98% O), 583 (100% O), 590 (100% O), 601 (100% O), 608 (88% O), 627 (88% O), 634 (92% O), 651 (89% O), 670 (92% O), 701 (100% O), 733 (87% O), 747 (99% O). In a polar crystal these are the transverse frequencies.", "Each element's frequency in cm⁻¹, if one of its atoms moved in every primitive cell, all in step, with the other atoms held, as a root mean square over sites and directions: Ba 103, Cu 220, Te 317 and O 443. The root mean square of all the frequencies at Γ, with the three acoustic ones as zero, is 367 cm⁻¹."]}, "run_times": {"this_calculation": ["Our DFT code, PBE0 DFPT Γ-point phonons with their ground state (40 atoms, 8 k-points, spin-polarised): 9.1 h on 32 vCPUs (AMD EPYC)."]}}